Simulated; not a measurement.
{"title": "H* + H* → H₂(g), at two top atoms that face each other across a trough (Si–H and Ge–H) on H-covered Si(110)", "sort": "recombinative desorption", "process": "epitaxy on Si from the vapour, or its doping, pretreatment or contamination", "equation": "H* + H* → H₂(g)", "surface": "H-covered Si(110): unreconstructed. Each dangling bond bears H. The site is two top atoms that face each other across a trough (Si and Ge), which each bear H. In the equation, * marks a group on the surface.", "series": [{"series": "recombinative desorption, as the site changes (reaction: H* + H* → H₂(g); crystal: Si; face: (110); cover of the other sites: H; site's atoms: Si and Ge)", "what_changes": "the site", "here": "at two top atoms that face each other across a trough (Si–H and Ge–H)"}, {"series": "recombinative desorption, as the site's atoms change (reaction: H* + H* → H₂(g); crystal: Si; face: (110); cover of the other sites: H; site: two top atoms that face each other across a trough)", "what_changes": "the site's atoms", "here": "at two top atoms that face each other across a trough (Si–H and Ge–H)"}, {"series": "recombinative desorption, as the reaction changes (crystal: Si; face: (110); cover of the other sites: H; site: two top atoms that face each other across a trough; site's atoms: Si and Ge)", "what_changes": "the reaction", "here": "H* + H* → H₂(g), at two top atoms that face each other across a trough (Si–H and Ge–H)"}], "method": {"slab": "The slab has 5 atomic layers, and was built at the bulk's r²SCAN+rVV10 lattice constants. Its lowest layer is held, as is the underside's ending of H. The top's reconstruction and cover were chosen, and weren't tested against others. For this record DFT relaxed all but the 24 held atoms of the slab's 84 (GeSi₅₉H₂₄), in a periodic cell of 11.53 by 10.87 Å at 90° (1.25 nm²) that is 25 Å high.", "dft": "Plane-wave PAW DFT in our DFT code, with a cutoff of 510 eV (around which the plane waves fade out), a 2×2 mesh of k-points shifted from Γ by 0.5 and 0.5 of a step, Gaussian smearing of 0.02 eV and a dipole correction. Each gas is one molecule in a box, at the same cutoff. Structures were converged on r²SCAN+rVV10's own forces, to 0.03 eV/Å unless a doubt says otherwise, by our optimiser, in which a learned potential only chooses the next point. Each energy is then a single point with a search for lower electronic states, magnetic ones included. The values in HSE06-D3(BJ), rev-vdW-DF2 and RPBE are such single points on r²SCAN+rVV10's structures, and not those methods' own minima or saddles. RPBE has no dispersion term, so can put a state that dispersion binds, as it does a large adsorbed molecule, far too high.", "search": "Paths were searched with the potential PET-MAD (PET-MAD-S 1.6, learned from r²SCAN without spin), with D3(BJ) added. From 1 choice of reacting atoms it relaxed 95 poses with the bonds half made, tried to climb from 1 of them to saddles, and drove the bonds from 10 other starts, and found 10 paths, repeats included. 2 of the lowest paths were then tried in DFT. The record gives one that runs downhill from the gas if there is one, and otherwise the lowest, preferring those without side reactions. Each saddle has a negative curvature in DFT, and was followed down on both sides. A lower path, or another reaction altogether, may exist.", "zero_point_terms": "They are harmonic, from the vibrations of 14 atoms at and around the reacting bonds, with all the others held. Each is for r²SCAN+rVV10's own states, and needn't suit a method whose value is between others."}, "known_errors": ["This sort of step missed our check against measurements. Against 6 measured barriers to the desorption of H₂ from Si, Ge and diamond, and of HCl and HBr from Ge, with zero-point terms added and the lowest of our mechanisms for each, r²SCAN+rVV10 was off by 0.33 eV on average (15% of their mean size), and too high in 4. On the same structures the error was 0.34 eV (15%) in HSE06-D3(BJ), 0.43 eV (19%) in rev-vdW-DF2, 0.49 eV (21%) in RPBE. Of 8 differences over 0.3 eV between those cases, r²SCAN+rVV10 had the right sign in 8, and was off by 0.63 eV (39%) on average. Most of the references rest on desorption peaks with an assumed prefactor, and are uncertain by about 15%. The largest misses, on diamond, are each for one mechanism. ", "In 94 random steps of this kind, a second search with two to four times the tries found a path more than 0.1 eV lower, or one with no barrier, in 6, where barriers averaged 1.0 eV. Six slower ones hadn't ended, and neither search can find a mechanism that wasn't among its routes.", "On our structures, mostly of non-metals, VASP's single points repeated 133 of r²SCAN+rVV10's barriers to 0.008 eV on average (1% of their mean size), and 159 reaction energies to 0.012 eV (1%). A finer k-mesh moved such values by under 0.01 eV on average (under 1%), and by 0.17 eV at most.", "Energies are electronic ones, extrapolated to no smearing, with no zero-point, thermal or entropy terms and no spin–orbit coupling. They hold for this slab and coverage, and the slab's size wasn't varied for this case."], "reacting_bonds": {"site_and_mechanism": "the two groups join and leave", "bonds_to_form": ["H83–H84"], "bonds_to_break": ["Si5–H83", "Ge8–H84"]}, "outcome": "One saddle was found on the path.", "values": [{"quantity": "barrier", "definition": "The energy of the saddle less that of the surface before the step.", "eV": {"r²SCAN+rVV10": 2.1, "HSE06-D3(BJ)": 2.1, "rev-vdW-DF2": 2.0, "RPBE": 1.99}, "agreement": "The slab's 3 methods with dispersion span 0.10 eV, or 5% of r²SCAN+rVV10's value.", "zero_point_term_to_add_eV": {"r²SCAN+rVV10": -0.09}}, {"quantity": "reverse barrier", "definition": "The energy of the saddle less that of the path's end.", "eV": {"r²SCAN+rVV10": 0.11, "HSE06-D3(BJ)": 0.09, "rev-vdW-DF2": 0.11, "RPBE": 0.25}, "agreement": "The slab's 3 methods with dispersion span 0.02 eV, or 18% of r²SCAN+rVV10's value.", "zero_point_term_to_add_eV": {"r²SCAN+rVV10": 0.05}}, {"quantity": "reaction energy", "definition": "The energy of the products apart less that of the surface before the step. It's negative where the step releases energy. The surface after is the lowest of 3 relaxed forms.", "eV": {"r²SCAN+rVV10": 2.01, "HSE06-D3(BJ)": 2.06, "rev-vdW-DF2": 1.91, "RPBE": 1.73}, "agreement": "The slab's 3 methods with dispersion agree on the sign, and span 0.15 eV, or 7% of r²SCAN+rVV10's value. RPBE, without dispersion, has the same sign as r²SCAN+rVV10.", "zero_point_term_to_add_eV": {"r²SCAN+rVV10": -0.15}}, {"quantity": "reaction energy before anything leaves", "definition": "The energy of the path's end less that of the surface before the step.", "eV": {"r²SCAN+rVV10": 1.99, "HSE06-D3(BJ)": 2.01, "rev-vdW-DF2": 1.88, "RPBE": 1.74}, "agreement": "The slab's 3 methods with dispersion agree on the sign, and span 0.13 eV, or 7% of r²SCAN+rVV10's value. RPBE, without dispersion, has the same sign as r²SCAN+rVV10.", "zero_point_term_to_add_eV": {"r²SCAN+rVV10": -0.14}}, {"quantity": "desorption energy of what leaves", "definition": "The energy of the products apart less that of the path's end. It includes the surface's relaxation afterwards, and no barrier to it was searched for.", "eV": {"r²SCAN+rVV10": 0.02, "HSE06-D3(BJ)": 0.05, "rev-vdW-DF2": 0.03, "RPBE": 0.0}, "agreement": "The slab's 3 methods with dispersion agree on the sign, and span 0.03 eV.", "zero_point_term_to_add_eV": {"r²SCAN+rVV10": -0.01}}], "rate_constants": {"about": "log₁₀ of rates in s⁻¹ over one saddle at one site, by harmonic transition-state theory. Each takes its method's energies, and r²SCAN+rVV10's quantum vibrations of the atoms that the zero-point terms cover, with those under 50 cm⁻¹ raised to that. The spread is that of the methods with dispersion. It isn't the whole error, since tunnelling, other paths, anharmonic motion and the other atoms' entropy are left out. None is given where a barrier is too low for the theory, or from a molecule that the method binds by under 3kT. They haven't been checked against measurements, and aren't rates of growth or etching.", "tables": [{"of": "From the surface before the step over the saddle.", "rates": [{"celsius": 400, "log10_per_second": {"r²SCAN+rVV10": -1.1, "HSE06-D3(BJ)": -1.1, "rev-vdW-DF2": -0.2, "RPBE": -0.2}, "spread_in_decades": 0.9}, {"celsius": 600, "log10_per_second": {"r²SCAN+rVV10": 2.6, "HSE06-D3(BJ)": 2.6, "rev-vdW-DF2": 3.2, "RPBE": 3.2}, "spread_in_decades": 0.6}, {"celsius": 800, "log10_per_second": {"r²SCAN+rVV10": 4.9, "HSE06-D3(BJ)": 4.9, "rev-vdW-DF2": 5.4, "RPBE": 5.4}, "spread_in_decades": 0.5}, {"celsius": 1000, "log10_per_second": {"r²SCAN+rVV10": 6.4, "HSE06-D3(BJ)": 6.4, "rev-vdW-DF2": 6.8, "RPBE": 6.9}, "spread_in_decades": 0.4}]}]}, "states": {"about": "All of these are r²SCAN+rVV10's, unless a key names another method. An atom's number is its place in the cell, and a bonded neighbour is any atom within about 1.3 times the sum of the covalent radii, which at a saddle can be a mere contact. Energies count from the surface before the step, with any arriving gas far away. An imaginary wavenumber is from DFT's curvature along a direction that the optimiser's model gave, so its size is a lower limit. Stiff vibrations are the harmonic ones above 1300 cm⁻¹, of the atoms around the reacting bonds alone. Bader's charges are left out where their basins were doubtful, and on a slab with covalent bonds between like atoms, where their signs can mislead. Löwdin's are on another scale, and are too positive by the electrons that their orbitals miss, as their mean shows. Atoms' moments are Hirshfeld's. A slab's gap and edges are those of the whole thin slab at its k-points, surface states and underside included, so they aren't the material's own. Those points omit Γ, so they can overstate even the slab's gap, and serve only to compare states. Where a molecule has no bound empty level, its LUMO is a state of its box. The dipole is the whole cell's, and is positive where its positive end is on top.", "in_order": [{"state": "the surface before the step", "is": "a minimum", "energy_eV": 0.0, "lengths_Å": {"H83–H84": 3.02, "Si5–H83": 1.5, "Ge8–H84": 1.54}, "stiff_vibrations_per_cm": [2057, 2145, 2147, 2150, 2153, 2157], "bonded_neighbours_Å": {"Si5": "H83 1.50, Si3 2.34, Si2 2.34, Si17 2.35", "Ge8": "H84 1.54, Si11 2.38, Si10 2.38, Si20 2.39", "H83": "Si5 1.50", "H84": "Ge8 1.54"}, "loewdin_charges_e": {"Si5": 0.14, "Ge8": 0.01, "H83": -0.05, "H84": -0.02, "mean of all atoms": 0.04}, "gap_eV": {"r²SCAN+rVV10": 2.06, "HSE06-D3(BJ)": 2.49}, "band_edges_from_the_vacuum_eV": {"r²SCAN+rVV10": {"highest_filled": -5.29, "lowest_empty": -3.23}, "HSE06-D3(BJ)": {"highest_filled": -5.52, "lowest_empty": -3.02}}, "dipole_e_Å": 0.0}, {"state": "the path's start", "is": "a minimum", "energy_eV": 0.0, "lengths_Å": {"H83–H84": 3.02, "Si5–H83": 1.5, "Ge8–H84": 1.54}}, {"state": "the saddle", "is": "a saddle", "energy_eV": 2.1, "lengths_Å": {"H83–H84": 0.77, "Si5–H83": 2.48, "Ge8–H84": 2.52}, "angles_deg": {"Si5–H83–H84": 142, "Ge8–H84–H83": 138}, "imaginary_wavenumber_per_cm": 265, "stiff_vibrations_per_cm": [2147, 2150, 2154, 2158, 3761], "bonded_neighbours_Å": {"Si5": "Si3 2.32, Si2 2.33, Si17 2.33", "Ge8": "Si10 2.36, Si11 2.37, Si20 2.38", "H83": "H84 0.77", "H84": "H83 0.77"}, "loewdin_charges_e": {"Si5": 0.03, "Ge8": -0.06, "H83": 0.01, "H84": 0.02, "mean of all atoms": 0.04}, "moments_muB": {"cell": 0.0, "Si5": 0.5, "Ge8": -0.48}, "gap_eV": {"r²SCAN+rVV10": 1.02, "HSE06-D3(BJ)": 1.38}, "dipole_e_Å": -0.01}, {"state": "the path's end", "is": "a minimum", "energy_eV": 1.99, "lengths_Å": {"H83–H84": 0.74, "Si5–H83": 3.8, "Ge8–H84": 3.94}, "stiff_vibrations_per_cm": [2147, 2149, 2153, 2157, 4415], "bonded_neighbours_Å": {"Si5": "Si17 2.33, Si2 2.33, Si3 2.33", "Ge8": "Si11 2.37, Si10 2.37, Si20 2.37", "H83": "H84 0.74", "H84": "H83 0.74"}, "loewdin_charges_e": {"Si5": 0.02, "Ge8": -0.06, "H83": 0.04, "H84": 0.04, "mean of all atoms": 0.04}, "moments_muB": {"cell": 0.0, "Si5": 0.56, "Ge8": -0.53}, "gap_eV": {"r²SCAN+rVV10": 1.03, "HSE06-D3(BJ)": 1.41}, "dipole_e_Å": -0.02}, {"state": "the surface after the step", "is": "a minimum", "stiff_vibrations_per_cm": [2148, 2150, 2153, 2158], "bonded_neighbours_Å": {"Si5": "Si17 2.33, Si2 2.33, Si3 2.33", "Ge8": "Si11 2.37, Si10 2.37, Si20 2.37"}, "loewdin_charges_e": {"Si5": 0.02, "Ge8": -0.06, "mean of all atoms": 0.04}, "moments_muB": {"cell": 0.0, "Si5": -0.56, "Ge8": 0.53}, "gap_eV": {"r²SCAN+rVV10": 1.03, "HSE06-D3(BJ)": 1.41}, "band_edges_from_the_vacuum_eV": {"r²SCAN+rVV10": {"highest_filled": -5.07, "lowest_empty": -4.04}, "HSE06-D3(BJ)": {"highest_filled": -5.25, "lowest_empty": -3.83}}, "dipole_e_Å": -0.03}, {"state": "the leaving gas", "is": "a molecule of H₂", "lengths_Å": {"H83–H84": 0.74}, "stiff_vibrations_per_cm": [4423], "bonded_neighbours_Å": {"H83": "H84 0.74", "H84": "H83 0.74"}, "loewdin_charges_e": {"H83": 0.04, "H84": 0.04, "mean of all atoms": 0.04}, "homo_lumo_gap_eV": {"r²SCAN+rVV10": 10.91, "HSE06-D3(BJ)": 11.48}}]}, "structures": {"about": "Positions in Å of the reacting groups and the atoms that hold them, with the vacuum along +z. The slab is periodic in its plane, so two bonded atoms may be printed a cell apart. The minima and saddles are r²SCAN+rVV10's.", "the path's start": "Si2 3.84 1.37 14.88; Si3 7.69 1.37 14.88; Si5 5.77 2.71 14.88; Ge8 3.84 6.81 14.90; Si10 1.89 8.17 14.89; Si11 5.79 8.17 14.89; Si17 5.77 4.07 12.97; Si20 3.84 5.42 12.96; H83 5.77 3.58 16.09; H84 3.84 5.91 16.15", "the saddle": "Si2 3.84 1.36 14.89; Si3 7.71 1.36 14.88; Si5 5.78 2.64 14.82; Ge8 3.83 6.86 14.88; Si10 1.87 8.18 14.89; Si11 5.80 8.18 14.89; Si17 5.77 4.07 12.98; Si20 3.84 5.43 12.98; H83 5.02 4.39 16.41; H84 4.62 5.05 16.44", "the path's end": "Si2 3.84 1.38 14.89; Si3 7.69 1.38 14.89; Si5 5.76 2.69 14.82; Ge8 3.85 6.80 14.88; Si10 1.90 8.15 14.90; Si11 5.80 8.15 14.90; Si17 5.77 4.08 12.96; Si20 3.84 5.42 12.95; H83 4.75 4.15 18.19; H84 4.36 4.78 18.22"}, "run_times": ["relaxations with the learned potential PET-MAD and D3(BJ) (84 atoms): 16 s on 8 vCPUs (Intel Xeon).", "search for the step's paths with the learned potential PET-MAD and D3(BJ) (84 atoms): 364 s on 16 vCPUs (AMD EPYC).", "r²SCAN+rVV10 relaxation in our DFT code, with the learned potential PET-MAD choosing the steps, 6 runs (82 to 84 atoms): 50 to 393 s each on 16 vCPUs (AMD EPYC, Intel Xeon).", "r²SCAN+rVV10 single point in our DFT code, with a search for lower electronic states, 10 runs (82 to 84 atoms): 72 to 236 s each on 16 vCPUs (AMD EPYC, Intel Xeon).", "r²SCAN+rVV10 search for saddles and their ends in our DFT code, with the learned potential PET-MAD choosing the steps (84 atoms): 1,992 s on 16 vCPUs (AMD EPYC).", "r²SCAN+rVV10 relaxation of a molecule in our DFT code, with the learned potential PET-MAD choosing the steps (2 atoms): 33 s on 8 vCPUs (Intel Xeon).", "r²SCAN+rVV10 single point of a molecule in our DFT code, with a search for lower electronic states (2 atoms): 15 s on 8 vCPUs (AMD EPYC).", "rev-vdW-DF2 single point of a molecule in our DFT code, with a search for lower electronic states (2 atoms): 18 s on 8 vCPUs (AMD EPYC).", "RPBE single point of a molecule in our DFT code, with a search for lower electronic states (2 atoms): 10 s on 8 vCPUs (AMD EPYC).", "HSE06-D3(BJ) single point of a molecule in our DFT code, with a search for lower electronic states (2 atoms): 15 s on 8 vCPUs (AMD EPYC).", "rev-vdW-DF2 single point in our DFT code, with a search for lower electronic states (84 atoms): 35 s on 16 vCPUs (AMD EPYC).", "RPBE single point in our DFT code, with a search for lower electronic states (84 atoms): 39 s on 16 vCPUs (AMD EPYC).", "HSE06-D3(BJ) single point in our DFT code, with a search for lower electronic states (84 atoms): 13 s on one H200.", "rev-vdW-DF2 single points on 3 structures in our DFT code, with a search for lower electronic states (84 atoms): 317 s on 16 vCPUs (AMD EPYC).", "RPBE single points on 3 structures in our DFT code, with a search for lower electronic states (84 atoms): 252 s on 16 vCPUs (AMD EPYC).", "HSE06-D3(BJ) single points on 3 structures in our DFT code, with a search for lower electronic states (84 atoms): 36 s on one H200.", "r²SCAN+rVV10 force constants by finite differences in our DFT code, 4 runs (82 to 84 atoms): 893 to 3,666 s each on 16 vCPUs (AMD EPYC, Intel Xeon).", "r²SCAN+rVV10 force constants by finite differences in our DFT code (2 atoms): 35 s on 8 vCPUs (AMD EPYC)."]}